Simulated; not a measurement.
{"formula": "AgAu2AlTe4", "space_group": "I-42m", "property": "optical response and colour of a metal", "method": {"name": "r²SCAN+rVV10", "program": "dft", "known_error": "In our tests on 21 metals, its reflectance near 633 nm missed the measured one by 4 percentage points in the median, but by 19 to 28 in copper, TiN and AuAl₂, and in an earlier test by 38 in VN."}, "notes": ["The spectrum is that of independent particles, without local fields or spin–orbit coupling. The free electrons' damping isn't calculated, but taken as 0.1 eV. The transitions between bands are smeared by 0.1 eV, and their lifetimes, which would smooth peaks and dips, are left out.", "A reflectance is a flat surface's at normal incidence, and the colour is that of its mirror reflection in daylight. They and ε are means over polarisations. The film is free-standing and has that mean ε, and the sunlight is AM1.5G. The sphere is far smaller than the wavelength, and a value for a range is a mean over photon energy. The dip is the lowest clear local minimum from 390 to 750 nm, and its place is only rough.", "r²SCAN+rVV10 puts the filled d bands of Au too high, so any transitions from them begin too low, in a true metal by some tenths of an eV.", "The lowest plasmon is taken as the first energy at which ε₁ rises through zero with an ε₂ under 2, or under 5 if that zero is sharp. The strongest peak of energy loss can lie far higher."], "structure": {"cell": {"a": 6.174, "c": 12.52}, "sites": [["Ag", "2a", 0, 0, 0], ["Au", "4d", 0, 0.5, 0.25], ["Al", "2b", 0, 0, 0.5], ["Te", "8i", 0.2433, 0.2433, 0.376]], "relaxed_in": "r²SCAN+rVV10", "starting_structure": "a calculated one from the Alexandria database"}, "values": {"unscreened_plasma_energy_of_free_electrons_eV": 3.32, "least_unscreened_plasma_energy_over_polarisations_eV": 3.09, "polarisation_of_plasmon_and_onset": "none, as they are those of the mean ε", "lowest_plasmon_eV": 1.87, "interband_onset_eV": null, "width_of_clear_window_above_plasmon_eV": 0.0, "reflectance_percent": {"450 nm": 21, "550 nm": 12, "633 nm": 9, "650 nm": 16}, "permittivity_at_633_nm": {"ε1": 0.98, "ε2": 1.2}, "dip_in_reflectance": {"wavelength_nm": 610, "reflectance_percent": 6}, "interband_ε2": {"0.5 eV": 29, "0.75 eV": 26, "1 eV": 13, "1.25 eV": 6.0, "1.5 eV": 3.4, "2 eV": 0.95, "3 eV": 3.6, "5 eV": 9.8}, "colour_CIELAB": {"L*": 42, "a*": -3, "b*": -20, "C*": 20}, "sunlight_absorbed_by_an_opaque_piece_percent": 56, "daylight_through_a_10_nm_film_percent": 84, "width_of_hyperbolic_range_eV": 0.0, "absorption_of_a_small_sphere_in_water_um2_per_um3": {"400 to 700 nm": 10, "700 to 1350 nm": 25}, "mean_interband_ε2_from_800_to_2500_nm": 15}, "ground_state": {"method": "r²SCAN+rVV10", "program": "dft", "energy_above_hull_meV_per_atom": 117, "magnetic_order": "none"}, "notes_on_the_results": {"notes": ["The free electrons' plasma energy is 3.32 eV (3.4 across c and 3.1 along c). With the transitions between bands, the lowest plasmon lies at 1.87 eV, where the mean ε₁ rises through zero and ε₂, with the free electrons' part, is 1.5. By axis, the lowest plasmons are: 1.92 eV across c and none under 8 eV (a zero at 1.76 eV is too damped) along c.", "Up to 8 eV, the mean ε₂ of the transitions between bands has a local peak of 11 at 4.6 eV. It is already over 1 at 0.3 eV, the lowest energy that is looked at, so no onset is given. But it falls under 1 higher up. Counting only energies below 5 eV, it stays there longest from 1.98 eV, and that stretch ends at 2.24 eV. It is over 1 at the plasmon, so no clear window, in which it would stay under 1, opens there.", "At 633 nm, depending on the polarisation, it reflects 11% across c and 6% along c, a contrast of 5 points.", "Between 0.5 and 5 eV, a small sphere of it in water absorbs with its most prominent peak at 1.68 eV, where its cross-section for each volume is 62 μm² per μm³ and ε is −3.0 + 2.3i for the polarisation that absorbs most. The sphere's plasmon needs ε₁ near −3.5 and a small ε₂.", "From 5.12 eV to 5.46 eV, ε₁ is negative for one polarisation and positive for another, and that is the widest of several such stretches. But to count as hyperbolic it has to be larger in size than ε₂ in both, and no such range is 0.05 eV wide. Within that stretch it comes nearest at 5.16 eV, where ε is 1.2 + 11i across c and −0.16 + 7.7i along c."]}, "run_times": {"this_property": ["r²SCAN+rVV10 single point with independent-particle optics (8 atoms, 245 k-points, 128 bands, k·p interpolation between the k-points): 95 s on 4 vCPUs (AMD EPYC)."]}}